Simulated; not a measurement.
{"formula": "BaSrNi2", "space_group": "Amm2", "property": "relaxed structure and formation energy", "method": {"name": "r²SCAN", "program": "dft", "known_error": "On magnetic metals in our tests, it missed measured formation enthalpies by 0.08 eV per atom and volumes by 2% on average. Its competing phases and elements may have used any of our builds. Put on one zero, their energies agreed within 0.13 meV per atom in nine of ten, but about one magnetic run in fifty ended in another state."}, "notes": ["A learned potential took the relaxation's first steps, and DFT finished it. No distortion of lower symmetry was looked for, except any that an order of spins or orbitals brings, so the crystal may be unstable against one.", "The hull is built from a list of measured and predicted phases of these elements, in the same method. Most of those were relaxed by a learned potential and then loosely by DFT, which in a few left the potential's cell as it was.", "In our tests the cohesive energies of 22 transition metals missed by 0.4 eV per atom on average, and a compound carries its elements' errors in proportion.", "The states at the Fermi level are averaged over about 0.1 eV.", "A label such as Ni1 counts that element's sites, in the structure's order.", "Our list of phases has no other structure of this formula, so none was compared."], "caution": "Some of these results are doubtful; see the notes after them.", "structure": {"cell": {"a": 4.25, "b": 4.517, "c": 11.561}, "sites": [["Ba", "2a", 0, 0, 0], ["Sr", "2b", 0.5, 0, 0.2762], ["Ni", "2a", 0, 0, 0.6829], ["Ni", "2b", 0.5, 0, 0.6099]], "relaxed_in": "r²SCAN", "before_relaxation": {"source": "a calculated one from the Alexandria database", "space_group": "Amm2", "cell": {"a": 4.274, "b": 4.494, "c": 11.835}, "sites": [["Ba", "2a", 0, 0, 0], ["Sr", "2b", 0.5, 0, 0.2749], ["Ni", "2a", 0, 0, 0.6869], ["Ni", "2b", 0.5, 0, 0.608]]}}, "values": {"formation_energy_eV_per_atom": 0.073, "energy_above_hull_meV_per_atom": 108, "cohesive_energy_eV_per_atom": 3.21, "band_gap_eV": 0.0, "states_at_fermi_level_per_eV_per_atom": 0.53, "unenhanced_sommerfeld_coefficient_mJ_per_K2_per_mol_of_atoms": 1.26, "density_g_per_cm3": 5.12, "volume_Å3_per_atom": 27.74, "magnetic_order": "antiferromagnetic", "kind_of_order_is_decided_in_this_method": false, "net_moment_μB_per_formula_unit": 0.0, "dimensions_of_bonding": 3, "is_polar": true, "nearest_neighbours_Å": {"Ni–Ni": 2.29, "Sr–Ni": 2.97, "Ba–Ni": 3.09}, "neighbours": {"Ba": "7 Ni (2 at 3.09, 4 at 3.35 and 1 at 3.67 Å)", "Sr": "6 Ni (2 at 2.97 and 4 at 3.28 Å)", "Ni1": "2 Ni at 2.29 Å (137° apart), 3 Ba (2 at 3.09 and 1 at 3.67 Å) and 4 Sr at 3.28 Å", "Ni2": "2 Ni at 2.29 Å (137° apart), 2 Sr at 2.97 Å and 4 Ba at 3.35 Å"}, "shortest_distances_of_other_pairs_Å": {"Ba–Sr": 3.84}, "lowest_mixture_of_other_formulas": [{"formula": "Sr2Ni3", "space_group": "P-3m1", "share_of_atoms": 0.569, "formation_energy_eV_per_atom": -0.048, "structure_is_from": "OQMD"}, {"formula": "Ba2Ni3", "space_group": "P-3m1", "share_of_atoms": 0.264, "formation_energy_eV_per_atom": -0.018, "structure_is_from": "OQMD"}, {"formula": "Ba13Sr2", "space_group": "P-1", "share_of_atoms": 0.167, "formation_energy_eV_per_atom": -0.022, "structure_is_from": "Alexandria"}], "energy_above_that_mixture_meV_per_atom": 108}, "notes_on_the_results": {"notes": ["The formation energy is relative to bcc Ba, fcc Sr (ferromagnetic in r²SCAN, unlike the real metal; the moments lower that metal by about 8 meV per Sr atom) and ferromagnetic fcc Ni.", "The magnetic order is undecided, since the lowest states are too close to rank with confidence. Only some starts reach its moments, and DFT often gives such a metal moments that the real one lacks, so this one's may not be real."]}, "run_times": {"relaxation_and_ground_state": ["The learned potential PET-OMat, first guess at the structure, which DFT may not use (4 atoms): 7 s on 4 vCPUs (AMD EPYC).", "r²SCAN single point, 13 runs: from 6 s (4 atoms, 288 k-points, light settings) to 32 s (8 atoms, 144 k-points, spin-polarised, light settings) on 4 vCPUs (AMD EPYC), summing to 4.1 min.", "r²SCAN single point, 2 runs (8 atoms, spin-polarised): 9 s (144 k-points, light settings) and 34 s (972 k-points) on 16 vCPUs (AMD EPYC).", "r²SCAN relaxation (4 atoms, 420 k-points, 5 steps): 29 s on 4 vCPUs (AMD EPYC).", "r²SCAN relaxation (4 atoms, 1,944 k-points, 6 steps): 42 s on 16 vCPUs (AMD EPYC).", "r²SCAN single point with band energies (8 atoms, 972 k-points, bands at 186 k-points, spin-polarised): 61 s on 16 vCPUs (AMD EPYC).", "Together these used 58 vCPU-minutes."]}}